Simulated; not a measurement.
{"film": "CoSi2", "face": "CoSi₂(110)", "precursor": "Co(acac)3", "co_reactants": ["SiH4", "H2"], "abbreviations": {"Hacac": "acetylacetone (enol), C5H8O2", "acac": "acetylacetonate, C5H7O2"}, "about": "A calculated cycle of thermal atomic layer deposition (ALD), in growth on one face of the film itself, so it says nothing of nucleation on another material. Its values are calculated, and use a measurement only where they say so. The precursor and the process may never have been tried, and volatility wasn't calculated. * marks an adsorbed species, (g) a gas and (s) a solid. Formulas show which atoms are joined, and no multiple bonds.", "caveat": "In rev-vdW-DF2's tests of this slab with Cl, CO and an adatom, a finer k-mesh than the energies' moved an energy of adsorption by up to 0.03 eV (1.8%), a wider cell (where the site was the same) by 0.02 eV (1.3%), and more held layers by 0.03 eV (1.8%), where the percentages are of those energies' mean size.", "series": ["Thermal ALD on CoSi₂(110) with SiH4 and then H2, in which the metal's precursor changes", "Thermal ALD on CoSi₂(110) from Co(acac)3, in which the co-reactant changes", "Thermal ALD from Co(acac)3 and SiH4 and then H2, in which the film or its face changes"], "conditions": "Co(acac)3 at 10 Pa for 2 s, then SiH4 at 100 Pa for 10 s, then H2 at 100 Pa for 10 s, each followed by 5 s in vacuum.", "method": {"slab": "The slab was cut from the crystal at rev-vdW-DF2's lattice (a = 5.349 Å), and is 7.6 Å thick, with its lowest 60% of atoms held and Co and Si outermost. In rev-vdW-DF2 its surface energy is 16% above that of the lowest face that was tried, (111), at chemical potentials midway between those of the film's equilibria with its two neighbouring solids.", "dft": "Plane-wave PAW DFT in our DFT code. Each adsorbed fragment and each step was calculated alone on a slab about 11 to 14 Å wide. Learned potentials proposed poses and paths, and rev-vdW-DF2 gave the structures and the adsorbates' harmonic vibrations. r²SCAN+rVV10, optB88-vdW and RPBE are single points on those. optB88-vdW is close kin to rev-vdW-DF2, so their agreement shows little. RPBE has no dispersion, and can leave a molecule unbound on those structures, which acts as a false barrier to its landing, so its kinetics means little for bulky precursors.", "network": "The steps were listed by rule: the loss of each ligand, the scissions of small fragments, chosen transfers of H and of ligands, and the ways to volatile products. A step outside that list may be faster. A metal complex or silane that any of our cycles doses is taken only in the pose in which it lands, even where a step makes it on the face. Some have a form that is lower by 0.2 to about 2 eV, so such a step can be far too slow. A larger ligand breaks down only by the one or two routes that a rough search with the learned potential PET-MAD found easiest, and takes H in one order. That choice matters: for one Ru precursor, adding other cycles' carbon fragments cut the growth 7 to 600 times, and the precursor's own deposition thousands of times.", "rates": "Harmonic transition-state theory, on the adsorbates' own modes less a saddle's lowest, with those under 50 cm⁻¹ raised to that, and ideal gases with their full entropy. There's no tunnelling, and equivalent paths count once. Diffusion and a molecule's landing in its adsorbed state are assumed to have no barrier. An atom joins or leaves a solid, with no barrier, as a bare adatom. On a flat face a lone one usually lies well above the solid, so the last ligand may leave more easily at a real step or island. A metal atom can also do so with one of the face's O, as at a kink, and in a further run with one halogen. Either can give etching, which may or may not be real. Where DFT's layers of a compound film's own elements, or of Al or Zn, gather into islands, atoms also pass straight between those and the solids, which can speed etching as well as growth, though a step's values are a lone adatom's. Other atoms first have to leave theirs.", "simulation": "Our own mean-field rate equations, with 15 sites a nm² and nothing fitted to measurements, ran from the clean face for up to 100 cycles. Residues can go on building up for thousands, so even a growth that isn't marked as still changing may later fall, or stop. By-products never return, one with a metal, Si or B but no C or H leaves no faster than its vapour pressure in that functional allows (where it isn't also a reactant, and the calculated solids and 100 Pa of O2 can make it up; RPBE's is often many powers of ten above the others', and can give false etching), and the face keeps its structure. In a cycle, residues stay on top and block the face, and a solid that their chemical potentials favour is only noted. The precursor was also run by itself, on the steps that all its cycles on this face share, and once more with its metal's carbides, nitrides, oxides and phosphides free to grow and one atomic layer of the film within reach. Any carbon of its own can also become graphite, with no barrier, in a third such run, and in no other. In those three its own O, and its N except on a nitride, are crowded as its other fragments are. No other solid has a surface of its own, so the model can miss the growth of an oxide that ends a real window. The cycles ended sooner only where they repeated exactly, or were very slow to integrate. Any others are marked as still changing if their deposit varied by over 5% plus 0.005 atoms a nm² in the last 30, unless they swing. A swing's mean can depend on the time steps. The metal and each calculated compound of the film's two elements can grow, with no barrier to nucleation or to mixing, though a bare metal atom reaches a compound only through its pure solid, and one atomic layer of the earlier film can react in each cycle, or in the whole of a reactant's run by itself. Many windows rest on that depth. Si or B that nothing takes up stays adsorbed, so its dose limits itself by assumption. Bare foreign adatoms that are under 1e-20 a site name no solid, unless the face also holds islands of them, or bare carbon chains.", "crowding": "A fragment's binding weakens as in DFT's layers of it, or of one with the same two or more atoms other than H, and steeply beyond the densest, which a small cell can make too sharp for a large ligand. Any other, and NH3, is raised by the layer's spreading pressure times its van der Waals footprint, and if it's volatile by at most its binding. Any attraction in DFT's layers is left out, unless single atoms gather into islands. A gas with a calculated vapour pressure counts as volatile above 1e-4 Pa, a sharp switch that can itself start or stop the growth. Only this cycle's own layers lend their curves, so another cycle on this face may crowd the same fragment differently. A molecule that may lie on top of the layer takes almost no room, so one that evaporates slowly can pile up past a layer. A metal complex's saddle is raised as its reactants are, and any other by the mean of its two sides. There are no hydrogen bonds between unlike species, so NH3 and H2O are hindered too much. In 5678 of our rev-vdW-DF2 calculations of a fragment or a saddle in a layer of another, made after this rule was chosen, the mean rise was 0.52 eV, and 0.80 eV by this rule, whose mean error was 0.50 eV (77% of the rises' mean size). 40% of those layers were of O, CO, Cl or F, and 75% on pure metals. A full layer can jam, since a step's products need their whole size in it, which can give a false lack of growth. Growth can be very sensitive to those sizes: making one residue 7% smaller cut one cycle's a hundredfold, and giving fragments that differ only in H their own sizes, in place of one, moved some onsets by over 200 K, in several functionals alike. The model also assumes that H crowds only H, that bare metal atoms crowd only each other, that a co-reactant's own O, N, halogen, Si, B, Al or Zn species crowd only each other (but for O beside a halide or oxide precursor), and that all the rest crowd each other. In DFT's layers those groups do crowd each other. The assumption stands in for a real layer's defects and for reactions on top of it, so the groups' amounts can add up to more than a real face holds. One further run has a single group. Where a layer was calculated in two cells, and its lone fragment binds more strongly in the wider one than in the narrower, that gain is left out, as is any smaller repulsion."}, "checks_against_measurements": ["This model missed our pass mark against published processes (70% of each outcome right, and temperatures within 50 K, better than guessing their median and 75% in order). So did an earlier version, whose cases guided its changes. It ran at its own doses, on flat faces, and is fitted to no case, but wasn't built blind to any. Growth counted, self-limited or not, at any temperature that the paper tried, unless one foreign solid stayed favoured. The figures are rev-vdW-DF2's. Its new cases are too few for a pass. Of 6 processes that grew the metal, it grew it in 3, but all of those are just old cases with one more dose. In 6 that grew an oxide or a nitride, it grew no metal, but nothing else either. For 7 precursors, its temperatures of decomposition were a mean 219 K from the published ones (42% of the absolute temperature; +162 K with its sign), or 120 K (23%; +40 K) if their carbon can become graphite, against 85 K for guessing their median. Many of the published ones are only upper bounds, and one is disputed. On the old cases, which are no test of the changes, it grew the metal in 19 of the 24 that did (RPBE in 4, and rev-vdW-DF2 in 2 if every adsorbate crowds every other), and wrongly in 3 of the 11 that didn't. It was off by 78 K (16%; +58 K) in 18 lowest reported temperatures of growth, against 47 K for guessing, and by 267 K (50%; +255 K) in 8 of decomposition, or 126 K (24%; +37 K) with graphite, against 86 K. Temperatures outside 50 to 650 °C count as those ends, and without graphite 9 of the 15 precursors didn't decompose below 650 °C. Most of the processes that grew the metal burn the ligands of Ru, Rh or Ir, and none confirms the model's growth from a chloride, or of a silicide or an aluminide.", "The model also missed our pass mark on published processes for Co, Cu, Ni, Pt, W and four nitrides, with no silicide or aluminide among them. They were listed beforehand, but the model was then changed after runs on closely related cycles, and a few weren't calculated. In rev-vdW-DF2 it grew the metal in 13 of 15 that did (7 if every adsorbate crowds every other, and 4 in RPBE), though two of those were only a Cu precursor's own decomposition. The count stayed at 13 until more of nitrogen's steps were added, which made it 14, but that came after these results had been seen, so the gain is no test. It grew the metal in just 2 of 12 more that had been set aside as poorer tests. It grew a conducting nitride in 2 of 10 that did, and only from 450 °C. Of 28 that gave an oxide, another nitride or nothing, it wrongly grew the conductor in 11 (4 with that crowding), and nothing in 14. With O₂ or O₃ as the only co-reactant, all 12 processes of Co, Cu, Ni and W really gave oxides, but it gave the metal in 7. It was off by a mean 122 K (23% of the absolute temperature; +89 K with its sign) in 11 lowest reported temperatures of growth, most of all on the nitrides, against 79 K for guessing their median. In 11 temperatures of decomposition, many only bounds and none on Cu or Ni, it was off by 264 K (51%; +264 K), or 135 K (26%; +84 K) with graphite, against 66 K. Those figures count as 650 °C the 2 that didn't grow below that, and the 7 that didn't decompose (1 with graphite).", "Against the tabulated enthalpies of 26 whole reactions of 12 precursors (halides, carbonyls and RuO₄), for each molecule of precursor, the mean absolute error was 1.57 eV (47% of the mean size) in rev-vdW-DF2, 1.59 (47%) in r²SCAN+rVV10, 1.94 (57%) in optB88-vdW and 1.76 (52%) in RPBE. Every one was too far uphill in every method, so the methods' spread doesn't show this error. VASP repeated three of them in all but RPBE, and was a further 0.05 to 0.36 eV uphill (2% to 13% of the error). In rev-vdW-DF2, 93 differences between them of over 0.3 eV (5.1 on average) were 15% off, and 95% had the right sign. So rev-vdW-DF2 missed our pass mark (0.5 eV and 15%). For 3 that burn two precursors' ligands, the mean absolute error was 5.53 eV (8.9% of the mean size) in rev-vdW-DF2, 4.46 (7.1%) in r²SCAN+rVV10, 5.67 (9.1%) in optB88-vdW and 4.88 (7.8%) in RPBE. So rev-vdW-DF2 missed our pass mark (the same).", "Against 15 barriers of small molecules on Ru, Rh, Ir and NiAl, derived from measurements (three are those of functionals that match molecular beams, one of them RPBE), the mean absolute error was 0.41 eV (46% of the mean size) in rev-vdW-DF2, 0.50 (55%) in r²SCAN+rVV10, 0.35 (39%) in optB88-vdW and 0.16 (18%) in RPBE. On average rev-vdW-DF2 put the 7 from the gas 0.56 eV (77%) too low, the 5 splittings on the surface 0.29 eV (31%) too low and the 3 recombinations 0.28 eV (22%) too high. In rev-vdW-DF2, 29 differences between them of over 0.2 eV (0.87 on average) were 58% off, and 86% had the right sign. So rev-vdW-DF2 missed our pass mark (0.2 eV and 25%, with differences under 50% off and 85% right in sign). RPBE met it. Trends between faces are barely tested. No measured case had a halogen, a precursor or a large ligand, or was on Mo or a silicide.", "Against 9 binding energies of H, O and small molecules on Ru, Rh and Ir, derived from measurements, the mean absolute error was 0.33 eV (29% of the mean size) in rev-vdW-DF2, 0.49 (43%) in r²SCAN+rVV10, 0.33 (29%) in optB88-vdW and 0.29 (25%) in RPBE. In rev-vdW-DF2, all of them were too strong. RPBE's error is mostly that of NH₃ and two alkanes, which it binds too weakly or not at all. In rev-vdW-DF2, 7 differences between them of over 0.2 eV (0.61 on average) were 25% off, and 100% had the right sign. So rev-vdW-DF2 missed our pass mark (0.2 eV and 25%, with differences under 50% off and 85% right in sign). Trends between faces are barely tested. No measured case had a halogen, a precursor or a large ligand, or was on Mo or a compound."], "this_network": {"fragments": 82, "steps": {"with a saddle": 108, "with an estimated top": 3, "dropped, since a fragment of theirs falls apart by itself": 1}, "layers": 15}, "how_steps_are_given": "Each functional's list is the reaction energy and the barrier (electronic, in eV), and log10 of the rate constant per second at 200, 300 and 400 °C. All are for the bare face, and count from reactants that lie apart, so crowding changes them. A rate is the constant times each reactant's coverage, and a landing's is for one site at its dose's pressure. The bonds and the prefactor are rev-vdW-DF2's, and the prefactor goes with the electronic barrier at 300 °C. The lists of fastest steps rank only scissions, chosen transfers and desorption, and not additions or most other reverse steps, which may be faster.", "cycle": {"simulation": "rev-vdW-DF2's at 600 °C", "outcome": "self-limited growth, with solid SiO2 favoured", "its last cycle's balance for each Co atom, to two figures, without traces but with side reactions, which an endless supply of gas can make huge": "Co(acac)3(g) + 2 SiH4(g) → CoSi2(s) + 0.25 CH3CCH(g) + 0.55 C2H4(g) + 3.6 C2H2(g) + 5.8 CO(g) + 9 H2(g) + 0.19 H2O(g)", "route": "One closed route along that cycle's net flows, for one unit of CoSi2. Others run beside it, so its net reaction needn't be the balance. On balance this route takes up no H2.", "net": {"reaction": "Co(acac)3(g) + 2 SiH4(g) → CoSi2(s) + 9/2 C2H2(g) + 6 CO(g) + 10 H2(g)", "electronic energy, and free energy at 200, 300 and 400 °C with each gas at 1 bar, in eV": {"rev-vdW-DF2": [19.02, 4.79, 2.29, -0.22], "r²SCAN+rVV10": [21.21, 6.98, 4.48, 1.97], "optB88-vdW": [18.94, 4.71, 2.22, -0.29], "RPBE": [16.32, 2.09, -0.4, -2.91]}, "agreement": "The functionals disagree on the sign at 300 °C, where they differ by up to 4.88 eV, or 208% of its mean size.", "by_other_methods": {"about": "Enthalpy at 298 K, partly from measurement. The gases and the solid's free atoms are in each method, in Gaussians, with rev-vdW-DF2's vibrations. The atoms condense by their elements' measured enthalpies of sublimation (CRC Handbook, 2000), and a compound forms from its elements in rev-vdW-DF2. It has no spin–orbit coupling, whose lowering of a heavy atom would put deposition further downhill. No rate or simulation uses it. Against the tabulated enthalpies of 12 reductions of gaseous halides and oxides by H₂, the mean absolute error was 0.46 eV (20% of the mean size) in ωB97M-V, 0.55 (23%) in ωB97M(2) and 0.35 (15%) in CCSD(T). So ωB97M-V missed our pass mark (0.5 eV and 15%). On the 26 reactions by which the slabs' methods were checked, the mean absolute error was 0.72 eV (21% of the mean size) in ωB97M-V, 0.85 (25%) in ωB97M(2) and 0.32 (9.4%) in CCSD(T). On the 3 that burn ligands, the mean absolute error was 1.68 eV (2.7% of the mean size) in ωB97M-V, 1.68 (2.7%) in ωB97M(2) and 0.32 (2.1%) in CCSD(T) (on the 1 that gave a value). No scored case had Rh or Ir. The double hybrid ωB97M(2) can break down on Ni and Co complexes: it gives 4.0 eV for Ni(CO)4 → Ni + 4 CO, over twice CCSD(T)'s 1.9. No scored case had Co.", "enthalpy_at_25_°C_eV": {"ωB97M-V": 14.63, "ωB97M(2)": 15.12}}}, "doses": [{"dose": "Co(acac)3", "sum": "Co(acac)3(g) + 2 Si* → CoSi2(s) + 3 CO(g) + 21/2 H2(g) + 6 C2* + 3 O*", "steps": [{"step": "Co(acac)3(g) → Co(acac)3*", "rev-vdW-DF2": [-1.95, 0.0, 3.6, 3.6, 3.6], "r²SCAN+rVV10": [-2.53, 0.0, 3.6, 3.6, 3.6], "optB88-vdW": [-2.01, 0.0, 3.6, 3.6, 3.6], "RPBE": [1.55, 1.55, -22.6, -19.7, -17.7]}, {"step": "Co(acac)3* → Co(acac)2* + acac*", "note": "Its top is the highest of several saddles.", "rev-vdW-DF2": [-2.16, 0.74, 6.7, 8.0, 9.0], "r²SCAN+rVV10": [-2.03, 0.64, 7.8, 8.9, 9.7], "optB88-vdW": [-2.11, 0.67, 7.5, 8.7, 9.6], "RPBE": [-1.95, 0.45, 9.8, 10.6, 11.2], "bonds_at_the_saddle": "Co–O 3.01 Å", "log10_prefactor": 14.6}, {"step": "Co(acac)2* → Co(acac)* + acac*", "rev-vdW-DF2": [-1.63, 0.94, 3.5, 5.3, 6.5], "r²SCAN+rVV10": [-1.48, 0.51, 8.1, 9.1, 9.7], "optB88-vdW": [-1.41, 0.9, 4.0, 5.6, 6.8], "RPBE": [-1.59, 0.23, 11.1, 11.5, 11.8], "bonds_at_the_saddle": "Co–O 2.28 Å", "log10_prefactor": 13.6}, {"step": "Co(acac)* → Co(CH3C(O)CC(CH3)O)* + H*", "note": "Its top is the highest of several saddles.", "rev-vdW-DF2": [-0.03, 0.65, 6.7, 7.8, 8.6], "r²SCAN+rVV10": [-0.09, 0.73, 5.8, 7.1, 8.0], "optB88-vdW": [0.02, 0.7, 6.1, 7.4, 8.2], "RPBE": [-0.14, 0.53, 8.0, 8.9, 9.6], "bonds_at_the_saddle": "C–H 1.11 Å", "log10_prefactor": 13.5}, {"step": "Co(CH3C(O)CC(CH3)O)* → Co* + CH3C(O)CC(CH3)O*", "rev-vdW-DF2": [-0.48, 0.37, 8.7, 9.4, 9.9], "r²SCAN+rVV10": [-0.53, 0.36, 8.7, 9.4, 9.9], "optB88-vdW": [-0.57, 0.3, 9.3, 9.9, 10.3], "RPBE": [-0.43, 0.15, 10.9, 11.2, 11.5], "bonds_at_the_saddle": "Co–C 2.70 Å", "log10_prefactor": 12.6}, {"step": "acac* → CH3C(O)CC(CH3)O* + H*", "times": "2", "rev-vdW-DF2": [0.21, 0.66, 8.1, 9.1, 9.8], "r²SCAN+rVV10": [0.15, 0.7, 7.6, 8.6, 9.4], "optB88-vdW": [0.2, 0.67, 7.9, 8.9, 9.7], "RPBE": [0.23, 0.73, 7.3, 8.4, 9.2], "bonds_at_the_saddle": "C–H 1.88 Å", "log10_prefactor": 14.8}, {"step": "CH3C(O)CC(CH3)O* → CH3CCC(CH3)O* + O*", "times": "3", "rev-vdW-DF2": [-0.99, 0.58, 7.4, 8.4, 9.2], "r²SCAN+rVV10": [-1.04, 0.54, 7.8, 8.8, 9.5], "optB88-vdW": [-1.01, 0.68, 6.2, 7.5, 8.4], "RPBE": [-1.11, 0.47, 8.6, 9.4, 10.0], "bonds_at_the_saddle": "C–O 1.72 Å", "log10_prefactor": 13.5}, {"step": "CH3CCC(CH3)O* → CH3CCCCH3* + O*", "times": "3", "rev-vdW-DF2": [-0.79, 0.74, 4.8, 6.1, 7.0], "r²SCAN+rVV10": [-0.84, 0.65, 5.8, 6.9, 7.6], "optB88-vdW": [-0.82, 0.85, 3.7, 5.2, 6.2], "RPBE": [-0.79, 1.11, 0.9, 2.8, 4.2], "bonds_at_the_saddle": "C–O 1.54 Å", "log10_prefactor": 12.6}, {"step": "CH3CCCCH3* → CH3CCCCH2* + H*", "times": "3", "rev-vdW-DF2": [0.08, 0.54, 7.4, 8.2, 8.7], "r²SCAN+rVV10": [-0.12, 0.38, 9.2, 9.6, 10.0], "optB88-vdW": [0.07, 0.65, 6.2, 7.2, 7.9], "RPBE": [0.29, 0.95, 3.1, 4.6, 5.7], "bonds_at_the_saddle": "C–H 1.56 Å", "log10_prefactor": 12.9}, {"step": "CH3CCCCH2* → CH2CCCCH2* + H*", "times": "3", "rev-vdW-DF2": [0.37, 0.73, 6.2, 7.3, 8.0], "r²SCAN+rVV10": [0.3, 0.74, 6.0, 7.2, 8.0], "optB88-vdW": [0.51, 0.88, 4.5, 5.9, 6.9], "RPBE": [0.69, 1.02, 3.0, 4.7, 5.9], "bonds_at_the_saddle": "C–H 1.72 Å", "log10_prefactor": 13.6}, {"step": "CH2CCCCH2* → CH2CCCCH* + H*", "times": "3", "rev-vdW-DF2": [0.18, 0.6, 7.4, 8.4, 9.0], "r²SCAN+rVV10": [0.01, 0.55, 8.0, 8.8, 9.4], "optB88-vdW": [0.26, 0.67, 6.7, 7.8, 8.6], "RPBE": [0.29, 0.75, 5.9, 7.1, 8.0], "bonds_at_the_saddle": "C–H 1.73 Å", "log10_prefactor": 13.7}, {"step": "CH2CCCCH* → CH2CCC* + CH*", "times": "3", "rev-vdW-DF2": [0.23, 1.3, 0.3, 2.6, 4.3], "r²SCAN+rVV10": [0.05, 1.39, -0.7, 1.8, 3.6], "optB88-vdW": [0.2, 1.17, 1.7, 3.8, 5.3], "RPBE": [0.09, 1.16, 1.7, 3.8, 5.3], "bonds_at_the_saddle": "C–C 2.39 Å", "log10_prefactor": 14.0}, {"step": "CH2CCC* → CH2C* + C2*", "times": "3", "rev-vdW-DF2": [0.79, 1.68, -3.9, -0.9, 1.3], "r²SCAN+rVV10": [0.79, 1.7, -4.2, -1.1, 1.1], "optB88-vdW": [0.6, 1.6, -3.0, -0.2, 1.9], "RPBE": [0.72, 1.64, -3.5, -0.6, 1.5], "bonds_at_the_saddle": "C–C 2.31 Å", "log10_prefactor": 13.9}, {"step": "CH2C* → CHC* + H*", "times": "3", "rev-vdW-DF2": [0.41, 1.16, 2.1, 4.0, 5.4], "r²SCAN+rVV10": [0.14, 0.96, 4.3, 5.8, 6.9], "optB88-vdW": [0.56, 1.36, 0.0, 2.3, 3.9], "RPBE": [0.53, 1.21, 1.6, 3.6, 5.1], "bonds_at_the_saddle": "C–H 1.55 Å", "log10_prefactor": 14.3}, {"step": "CHC* → C2* + H*", "times": "3", "rev-vdW-DF2": [0.43, 1.29, 0.8, 3.1, 4.6], "r²SCAN+rVV10": [0.31, 1.4, -0.4, 2.0, 3.7], "optB88-vdW": [0.41, 1.31, 0.6, 2.9, 4.5], "RPBE": [0.49, 1.3, 0.7, 2.9, 4.5], "bonds_at_the_saddle": "C–H 1.61 Å", "log10_prefactor": 14.4}, {"step": "CH* → C* + H*", "times": "3", "rev-vdW-DF2": [0.91, 1.78, -4.4, -1.2, 0.9], "r²SCAN+rVV10": [0.86, 1.88, -5.4, -2.1, 0.2], "optB88-vdW": [0.91, 1.8, -4.6, -1.4, 0.8], "RPBE": [0.96, 1.86, -5.2, -1.9, 0.4], "bonds_at_the_saddle": "C–H 1.75 Å", "log10_prefactor": 14.4}, {"step": "C* + O* → CO*", "times": "3", "rev-vdW-DF2": [0.12, 2.18, -9.8, -5.7, -2.9], "r²SCAN+rVV10": [0.36, 2.5, -13.1, -8.5, -5.3], "optB88-vdW": [0.15, 2.21, -10.1, -6.0, -3.1], "RPBE": [-0.16, 2.23, -10.2, -6.1, -3.2], "bonds_at_the_saddle": "C–O 1.78 Å", "log10_prefactor": 13.5}, {"step": "CO* → CO(g)", "times": "3", "rev-vdW-DF2": [1.72, 1.72, -1.8, 1.2, 3.3], "r²SCAN+rVV10": [1.85, 1.85, -3.2, 0.1, 2.4], "optB88-vdW": [1.71, 1.71, -1.7, 1.3, 3.4], "RPBE": [1.39, 1.39, 1.7, 4.1, 5.8], "log10_prefactor": 16.3}, {"step": "2 H* → H2*", "times": "21/2", "rev-vdW-DF2": [0.13, 0.34, 10.7, 11.4, 11.8], "r²SCAN+rVV10": [0.29, 0.49, 9.2, 10.1, 10.7], "optB88-vdW": [0.09, 0.34, 10.7, 11.4, 11.8], "RPBE": [0.07, 0.31, 11.1, 11.7, 12.1], "bonds_at_the_saddle": "H–H 1.38 Å", "log10_prefactor": 14.4}, {"step": "H2* → H2(g)", "times": "21/2", "rev-vdW-DF2": [0.39, 0.39, 11.3, 11.8, 12.2], "r²SCAN+rVV10": [0.52, 0.52, 9.9, 10.7, 11.2], "optB88-vdW": [0.36, 0.36, 11.6, 12.1, 12.4], "RPBE": [0.22, 0.22, 13.0, 13.1, 13.1], "log10_prefactor": 15.3}, {"step": "Co* → Co(s)", "reaction_energy_eV": {"rev-vdW-DF2": 1.18, "r²SCAN+rVV10": 1.08, "optB88-vdW": 1.07, "RPBE": 1.26}}, {"step": "1/2 Co(s) + Si* → 1/2 CoSi2(s)", "times": "2", "reaction_energy_eV": {"rev-vdW-DF2": -0.68, "r²SCAN+rVV10": -0.55, "optB88-vdW": -0.61, "RPBE": -0.56}}]}, {"dose": "SiH4", "sum": "2 SiH4(g) + 3/2 C2* + 3 O* → 3 CO(g) + 4 H2(g) + 2 Si*", "steps": [{"step": "SiH4(g) → SiH3* + H*", "times": "2", "note": "No minimum was found for SiH4*, whose pieces stand for it.", "rev-vdW-DF2": [-1.28, 0.0, 5.2, 5.1, 5.1], "r²SCAN+rVV10": [-1.64, 0.0, 5.2, 5.1, 5.1], "optB88-vdW": [-1.17, 0.0, 5.2, 5.1, 5.1], "RPBE": [-0.72, 0.0, 5.2, 5.1, 5.1]}, {"step": "C2* → 2 C*", "times": "3/2", "rev-vdW-DF2": [0.64, 1.59, -3.5, -0.6, 1.4], "r²SCAN+rVV10": [0.49, 1.84, -6.2, -2.8, -0.5], "optB88-vdW": [0.66, 1.55, -3.1, -0.3, 1.7], "RPBE": [0.55, 1.69, -4.5, -1.5, 0.7], "bonds_at_the_saddle": "C–C 2.17 Å", "log10_prefactor": 13.3}, {"step": "SiH3* → SiH2* + H*", "times": "2", "rev-vdW-DF2": [0.03, 0.17, 11.9, 12.2, 12.4], "r²SCAN+rVV10": [-0.13, 0.16, 12.1, 12.3, 12.5], "optB88-vdW": [0.15, 0.2, 11.6, 11.9, 12.2], "RPBE": [0.06, 0.19, 11.7, 12.0, 12.3], "bonds_at_the_saddle": "Si–H 2.33 Å", "log10_prefactor": 13.7}, {"step": "SiH2* → SiH* + H*", "times": "2", "rev-vdW-DF2": [-0.36, 0.02, 12.9, 12.9, 12.9], "r²SCAN+rVV10": [-0.53, 0.0, 13.0, 13.1, 13.1], "optB88-vdW": [-0.28, 0.09, 12.2, 12.3, 12.4], "RPBE": [-0.4, 0.0, 13.0, 13.1, 13.1], "bonds_at_the_saddle": "Si–H 2.02 Å", "log10_prefactor": 13.1}, {"step": "SiH* → Si* + H*", "times": "2", "rev-vdW-DF2": [0.36, 0.63, 7.0, 8.1, 8.9], "r²SCAN+rVV10": [0.41, 0.77, 5.5, 6.9, 7.9], "optB88-vdW": [0.27, 0.56, 7.8, 8.8, 9.5], "RPBE": [0.41, 0.68, 6.4, 7.7, 8.5], "bonds_at_the_saddle": "Si–H 2.20 Å", "log10_prefactor": 13.7}, {"step": "C* + O* → CO*", "times": "3", "values": "as above"}, {"step": "CO* → CO(g)", "times": "3", "values": "as above"}, {"step": "2 H* → H2*", "times": "4", "values": "as above"}, {"step": "H2* → H2(g)", "times": "4", "values": "as above"}]}, {"dose": "H2", "sum": "9/2 H2(g) + 9/2 C2* → 9/2 C2H2(g)", "steps": [{"step": "H2(g) → H2*", "times": "9/2", "rev-vdW-DF2": [-0.39, 0.0, 5.8, 5.7, 5.7], "r²SCAN+rVV10": [-0.52, 0.0, 5.8, 5.7, 5.7], "optB88-vdW": [-0.36, 0.0, 5.8, 5.7, 5.7], "RPBE": [-0.22, 0.0, 5.7, 5.5, 5.3]}, {"step": "H2* → 2 H*", "times": "9/2", "rev-vdW-DF2": [-0.13, 0.21, 12.0, 12.3, 12.5], "r²SCAN+rVV10": [-0.29, 0.2, 12.2, 12.5, 12.7], "optB88-vdW": [-0.09, 0.25, 11.7, 12.0, 12.3], "RPBE": [-0.07, 0.24, 11.8, 12.1, 12.3], "bonds_at_the_saddle": "H–H 1.38 Å", "log10_prefactor": 14.2}, {"step": "C2* + H* → CHC*", "times": "9/2", "rev-vdW-DF2": [-0.43, 0.86, 4.5, 6.0, 7.1], "r²SCAN+rVV10": [-0.31, 1.09, 2.0, 4.0, 5.4], "optB88-vdW": [-0.41, 0.9, 4.0, 5.7, 6.8], "RPBE": [-0.49, 0.81, 5.0, 6.4, 7.5], "bonds_at_the_saddle": "C–H 1.61 Å", "log10_prefactor": 13.6}, {"step": "CHC* + H* → C2H2*", "times": "9/2", "rev-vdW-DF2": [-1.01, 0.82, 4.9, 6.4, 7.4], "r²SCAN+rVV10": [-0.97, 0.94, 3.6, 5.3, 6.4], "optB88-vdW": [-1.03, 0.9, 4.0, 5.6, 6.7], "RPBE": [-1.07, 0.85, 4.6, 6.1, 7.1], "bonds_at_the_saddle": "C–H 1.60 Å", "log10_prefactor": 13.6}, {"step": "C2H2* → C2H2(g)", "times": "9/2", "rev-vdW-DF2": [2.65, 2.65, -10.1, -5.3, -2.0], "r²SCAN+rVV10": [3.03, 3.03, -14.1, -8.6, -4.8], "optB88-vdW": [2.56, 2.56, -9.1, -4.5, -1.3], "RPBE": [2.01, 2.01, -3.2, 0.3, 2.8], "log10_prefactor": 18.0}]}]}, "competing_reactions": {"fastest_steps_of_each_reactant_and_ligand": {"Co(acac)3*": [{"step": "Co(acac)3* → Co(acac)2* + acac*", "values": "as above"}, {"step": "Co(acac)3* → Co(CH3C(O)CC(CH3)O)(acac)2* + H*", "rev-vdW-DF2": [-1.05, 0.71, 6.9, 8.0, 8.8], "r²SCAN+rVV10": [-1.36, 0.66, 7.4, 8.4, 9.2], "optB88-vdW": [-1.01, 0.81, 5.8, 7.1, 8.0], "RPBE": [-0.85, 0.96, 4.2, 5.8, 6.9], "bonds_at_the_saddle": "C–H 1.66 Å", "log10_prefactor": 14.3}, {"step": "Co(acac)3* → Co(acac)3(g)", "rev-vdW-DF2": [1.95, 1.95, 2.0, 5.7, 8.2], "r²SCAN+rVV10": [2.53, 2.53, -4.2, 0.5, 3.8], "optB88-vdW": [2.01, 2.01, 1.4, 5.2, 7.8], "RPBE": [-1.55, 0.0, 13.0, 13.1, 13.1], "log10_prefactor": 22.8}], "H2*": [{"step": "H2* → 2 H*", "values": "as above"}, {"step": "H2* → H2(g)", "values": "as above"}], "acac*": [{"step": "acac* → CH3C(O)CC(CH3)O* + H*", "values": "as above"}, {"step": "acac* → CH3C(CH)O* + CH3CO*", "rev-vdW-DF2": [-0.03, 0.61, 7.5, 8.6, 9.4], "r²SCAN+rVV10": [-0.15, 0.64, 7.2, 8.3, 9.1], "optB88-vdW": [-0.02, 0.61, 7.6, 8.6, 9.4], "RPBE": [-0.21, 0.52, 8.5, 9.4, 10.1], "bonds_at_the_saddle": "C–C 2.16 Å", "log10_prefactor": 14.0}, {"step": "acac* → CH3CCHC(CH3)O* + O*", "rev-vdW-DF2": [-1.22, 0.56, 7.6, 8.5, 9.2], "r²SCAN+rVV10": [-1.37, 0.56, 7.5, 8.5, 9.2], "optB88-vdW": [-1.24, 0.59, 7.2, 8.2, 8.9], "RPBE": [-1.21, 0.67, 6.4, 7.5, 8.4], "bonds_at_the_saddle": "C–O 1.78 Å", "log10_prefactor": 13.4}]}, "the_precursor_alone": {"about": "One dose and purge of the precursor on the clean face at 400 °C, in rev-vdW-DF2's simulation.", "gases_given_off_less_taken_up_per_nm2": {"H2(g)": 4.2, "Co(acac)3(g)": -0.63, "CH3CCH(g)": 0.18, "C2H2(g)": 0.028}, "left_on_each_nm2": {"Si*": 7.4, "Co*": 3.8, "O*": 3.8, "CH2CCC*": 0.91, "CH2CCCCH*": 0.75, "C2*": 0.74}, "one_of_its_routes": "Co(acac)3(g) → Co* + 3 CH2CCCCH* + 6 H2(g) + 6 O*", "steps": [{"step": "Co(acac)3(g) → Co(acac)3*", "values": "as above"}, {"step": "Co(acac)3* → Co(acac)2* + acac*", "values": "as above"}, {"step": "Co(acac)2* → Co(acac)* + acac*", "values": "as above"}, {"step": "Co(acac)* → Co(CH3C(O)CC(CH3)O)* + H*", "values": "as above"}, {"step": "Co(CH3C(O)CC(CH3)O)* → Co* + CH3C(O)CC(CH3)O*", "values": "as above"}, {"step": "acac* → CH3C(O)CC(CH3)O* + H*", "times": "2", "values": "as above"}, {"step": "CH3C(O)CC(CH3)O* → CH3CCC(CH3)O* + O*", "times": "3", "values": "as above"}, {"step": "CH3CCC(CH3)O* → CH3CCCCH3* + O*", "times": "3", "values": "as above"}, {"step": "CH3CCCCH3* → CH3CCCCH2* + H*", "times": "3", "values": "as above"}, {"step": "CH3CCCCH2* → CH2CCCCH2* + H*", "times": "3", "values": "as above"}, {"step": "CH2CCCCH2* → CH2CCCCH* + H*", "times": "3", "values": "as above"}, {"step": "2 H* → H2*", "times": "6", "values": "as above"}, {"step": "H2* → H2(g)", "times": "6", "values": "as above"}]}, "by_thermodynamics": {"about": "Each reactant's most favourable overall reaction by itself or with the film, whatever its rate, among the calculated solids and this network's gases, by rev-vdW-DF2's free energy at 300 °C.", "Co(acac)3": {"reaction": "19 CoSi2(s) + Co(acac)3(g) → 20 CoSi(s) + 3 SiO2(s) + 15 SiC(s) + 21/2 H2(g)", "electronic energy, and free energy at 200, 300 and 400 °C with each gas at 1 bar, in eV": {"rev-vdW-DF2": [-18.34, -24.27, -25.04, -25.79], "r²SCAN+rVV10": [-18.77, -24.7, -25.47, -26.23], "optB88-vdW": [-19.28, -25.2, -25.98, -26.73], "RPBE": [-12.82, -18.75, -19.52, -20.28]}, "agreement": "The functionals agree on the sign at 300 °C, where they differ by up to 6.46 eV, or 27% of its mean size."}, "SiH4": {"reaction": "SiH4(g) → Si(s) + 2 H2(g)", "electronic energy, and free energy at 200, 300 and 400 °C with each gas at 1 bar, in eV": {"rev-vdW-DF2": [-0.24, -0.74, -0.84, -0.94], "r²SCAN+rVV10": [-0.18, -0.69, -0.78, -0.88], "optB88-vdW": [-0.2, -0.7, -0.8, -0.9], "RPBE": [0.0, -0.51, -0.6, -0.7]}, "agreement": "The functionals agree on the sign at 300 °C, where they differ by up to 0.24 eV, or 32% of its mean size."}, "H2": "none"}, "decomposition_in_the_gas": {"method": "Single points in Gaussian bases in our DFT code, on PBE0-D3(BJ) structures, for the single steps that a search with the learned potential OrbMol-v2 found likeliest. Saddles have transition-state theory's rates, and bonds that break without one a ceiling, from rejoining at every collision. The rates are for 10 Pa of the vapour in 100 Pa of N2, and are forward ones alone, so less is lost where the products rejoin. Surfaces, chains and routes of several steps aren't counted, and can be far faster. Against 5 measured rates of silanes' and aluminium alkyls' eliminations at high pressure, the rates were off by a mean factor of 18.1 in ωB97M-V, 19.8 in PBE0-D3(BJ) and 86.0 in r²SCAN-D4. As free-energy barriers, in ωB97M-V, 8 differences between them of over 0.2 eV (0.68 on average) were 29% off, and 100% had the right sign. So ωB97M-V missed our pass mark (tenfold, with differences under 50% off and 85% right in sign). No transition metal's rate was checked, nor the slowing at low pressure. These rates aren't in the simulation.", "Co(acac)3": {"fastest_at_400_°C": "Co(acac)3 → Co(acac)2 + acac", "doubts": ["Some of these results are doubtful; see the notes after them."], "log10 of a ceiling on the calculated channels' forward rate per second at 200, 300 and 400 °C": {"ωB97M-V": [3.7, 6.5, 6.8], "PBE0-D3(BJ)": [6.1, 6.8, 6.8], "r²SCAN-D4": [-4.1, 0.7, 4.1], "ωB97M(2)": [-4.9, 0.1, 3.5]}, "notes_on_the_results": {"doubts": ["The fastest channel, Co(acac)3 → Co(acac)2 + acac, needs a change of spin, so its real rate may be lower by many powers of ten."]}}, "SiH4": {"fastest_at_400_°C": "SiH4 → SiH2 + H2", "doubts": ["This molecule is one of the check's. At 837 °C and high pressure, ωB97M-V's rate for single molecules is 7.4 times too slow."], "log10 of the calculated channels' forward rate per second at 200, 300 and 400 °C": {"ωB97M-V": [-13.9, -9.4, -6.3], "PBE0-D3(BJ)": [-14.8, -10.2, -6.9], "r²SCAN-D4": [-15.2, -10.5, -7.2], "ωB97M(2)": [-14.9, -10.2, -7.0], "CCSD(T)": [-14.4, -9.8, -6.7]}}, "H2": {"fastest_at_400_°C": "H2 → 2 H", "log10 of a ceiling on the calculated channels' forward rate per second at 200, 300 and 400 °C": {"ωB97M-V": [-39.8, -31.6, -25.8], "PBE0-D3(BJ)": [-38.0, -30.1, -24.5], "r²SCAN-D4": [-39.4, -31.3, -25.6], "ωB97M(2)": [-39.8, -31.6, -25.8], "CCSD(T)": [-40.2, -31.9, -26.1]}}}}, "simulated_growth": {"about": "Simulated every 25 °C. Growth is the metal's atoms a nm² in the last cycle, and counts from 0.15. It's unlimited, as in chemical vapour deposition, if it's over 30 or if a dose of the precursor by itself still deposits over a quarter as much after 200 to 1,900 s of it, on the shared steps, which lack any traps or routes that this cycle's add. That deposit may then still be changing, by tenfold or more. What one reactant deposits otherwise is named at about that share, and etching is a net loss of the metal. Such rates assume an endless supply of gas. Self-limited growth needn't be saturated, since the cycle may clear the residues that stop a reactant by itself. A window is where growth is self-limited, the metal's share of the deposit is within 9 at.% of the film's, the precursor doesn't go on depositing with its residues, and no foreign solid is named. One is named only if it's favoured at the end of every dose (in unlimited growth, of the precursor's), among the elements and the incomplete set of compounds, nearly all binary, that were calculated. The face also has to hold over one atom a nm² of each of its foreign elements, even if only in whole ligands, so a solid may be favoured within a window too. Of several, the one that gains most for each of its atoms is named, though another may be more stable. All four functionals put every checked deposition from a halide, a carbonyl or RuO4 too far uphill, by about half of its enthalpy's mean size, so a lack of growth, or etching, may be false even where they agree.", "doubt": "The precursor's carbon has no sink in the model's main runs, so any that stays shuts the face, and limits the growth by assumption. A lack of deposition by the precursor alone, or a window's upper end, is therefore no sign that it's stable. In the other limit, if its carbon can also become graphite with no barrier, which may be too easy, the precursor alone still stops up to 650 °C in rev-vdW-DF2. Other residues, or fragments that don't reach bare C, can still shut the face, so that is no sign of stability either. Near or below the simulated amounts of O*, DFT's layers rebuild the face or react, so their saturation is unsure, and a real face may go on reacting.", "rev-vdW-DF2": {"outcomes": {"50 °C": "no growth of CoSi2, with solid SiC favoured", "75 to 125 °C": "no growth of CoSi2, with solid SiO2 favoured", "150 to 300 °C": "no growth of CoSi2, with solid SiC favoured", "325 to 575 °C": "no growth of CoSi2, with solid SiO2 favoured", "600 °C": "self-limited growth, with solid SiO2 favoured", "625 to 650 °C": "self-limited growth"}, "°C": [100, 150, 200, 250, 300, 350, 400], "Co in a cycle": [0, 0, 0, 0, 0, 0, 0], "Si in a cycle": [0, 0, 0, 0, 0.0081, 0, 0], "Co from the precursor alone, with no sink for its carbon": [0, 0, 0, 0, 0, 0, 0], "Co from the precursor alone, if its residues can form solids, and its carbon graphite, with no barrier": [0, 0, 0, 0, 0, 0.021, 0], "still_changing_in_the_last_cycle": "100 °C", "C left in broken ligands by its first dose": [13, 13, 12, 9.8, 9.7, 9.4, 8.9], "at_400_°C_where_the_cycles_give_no_growth": {"left_on_each_nm2": {"Si*": 15, "O*": 9.9}, "most_limiting_step": "2 OH* → H2O* + O*, in the dose and purge of H2. Its barrier on the bare face is 0.34 eV. Made ten times faster both ways, it raises the growth a few cycles later from 0.0016 to 0.01, the most of 45 tried that pile up no residue. Over the last 20 of 200 more cycles the mean growth is 0.011 with that haste, and 0.0016 without."}}, "r²SCAN+rVV10": {"outcomes": {"50 to 650 °C": "no growth of CoSi2, with solid SiO2 favoured"}, "°C": [100, 150, 200, 250, 300, 350, 400], "Co in a cycle": [0, 0, 0, 0, 0, 0, 0], "Si in a cycle": [0, 0, 0, 0, 0.0076, 0, 0], "Co from the precursor alone, with no sink for its carbon": [0, 0, 0, 0, 0, 0, 0], "Co from the precursor alone, if its residues can form solids, and its carbon graphite, with no barrier": [0, 0, 0, 0, 0, 0.006, 0], "still_changing_in_the_last_cycle": "300 °C", "C left in broken ligands by its first dose": [12, 11, 10, 9.9, 9.8, 9.6, 9.2], "at_400_°C_where_the_cycles_give_no_growth": {"left_on_each_nm2": {"Si*": 15, "O*": 9.9}, "most_limiting_step": "2 OH* → H2O* + O*, in the dose and purge of H2. Its barrier on the bare face is 0.41 eV. Made ten times faster both ways, it raises the growth a few cycles later from 0.0011 to 0.0036, the most of 44 tried that pile up no residue. Over the last 20 of 200 more cycles the mean growth is 0.0037 with that haste, and 0.0011 without."}}, "optB88-vdW": {"outcomes": {"50 to 100 °C": "no growth of CoSi2, with solid SiC favoured", "125 to 150 °C": "no growth of CoSi2, with solid SiO2 favoured", "175 to 300 °C": "no growth of CoSi2, with solid SiC favoured", "325 to 575 °C": "no growth of CoSi2, with solid SiO2 favoured", "600 to 625 °C": "self-limited growth, with solid SiO2 favoured", "650 °C": "self-limited growth"}, "°C": [100, 150, 200, 250, 300, 350, 400], "Co in a cycle": [0, 0, 0, 0, 0, 0, 0], "Si in a cycle": [0, 0, 0, 0, 0.007, 0, 0], "Co from the precursor alone, with no sink for its carbon": [0, 0, 0, 0, 0, 0, 0], "Co from the precursor alone, if its residues can form solids, and its carbon graphite, with no barrier": [0, 0, 0, 0, 0.0082, 0, 0], "still_changing_in_the_last_cycle": "50 and 300 °C", "C left in broken ligands by its first dose": [13, 12, 9.7, 9.4, 9.0, 8.8, 8.6], "at_400_°C_where_the_cycles_give_no_growth": {"left_on_each_nm2": {"Si*": 15, "O*": 9.9}, "most_limiting_step": "2 OH* → H2O* + O*, in the dose and purge of H2. Its barrier on the bare face is 0.33 eV. Made ten times faster both ways, it raises the growth a few cycles later from 0.00011 to 0.00072, the most of 44 tried that pile up no residue. Over the last 20 of 200 more cycles the mean growth is 0.00084 with that haste, and 0.00011 without."}}, "RPBE": {"outcomes": {"50 to 650 °C": "no growth of CoSi2"}, "°C": [100, 150, 200, 250, 300, 350, 400], "Co in a cycle": [0, 0, 0, 0, 0, 0, 0], "Si in a cycle": [0.006, 0, 0, 0, 0, 0, 0], "Co from the precursor alone, with no sink for its carbon": [0, 0, 0, 0, 0, 0, "etches all within reach"], "Co from the precursor alone, if its residues can form solids, and its carbon graphite, with no barrier": [0, 0, 0, 0, 0, 0, 0], "still_changing_in_the_last_cycle": "100 to 125 °C", "C left in broken ligands by its first dose": [0, 0, 0, 0, 0, 0, 0], "at_400_°C_where_the_cycles_give_no_growth": {"left_on_each_nm2": {"Si*": 15}}}, "rev-vdW-DF2, if every adsorbate crowds every other": {"50 to 75 °C": "no growth of CoSi2, with solid C favoured", "100 to 325 °C": "no growth of CoSi2, with solid SiO2 favoured", "350 to 650 °C": "no growth of CoSi2"}}, "one_simulated_cycle": {"about": "Cycle 54 of rev-vdW-DF2's simulation at 600 °C, on each nm². Only the largest amounts are given.", "doses": [{"dose": "Co(acac)3", "gases_given_off_less_taken_up": {"H2(g)": 1.6, "CO(g)": 0.28, "Co(acac)3(g)": -0.15, "CH3CCH(g)": 0.039}, "left_after_its_purge": {"Si*": 15, "O*": 3.6, "C2*": 0.96, "Co*": 0.12}, "change_in_solids": {"CoSi2(s)": 0.033}}, {"dose": "SiH4", "gases_given_off_less_taken_up": {"H2(g)": 0.62, "CO(g)": 0.6, "SiH4(g)": -0.31}, "left_after_its_purge": {"Si*": 15, "O*": 3.0, "C2*": 0.66}, "change_in_solids": {"CoSi2(s)": 0.12}}, {"dose": "H2", "gases_given_off_less_taken_up": {"H2(g)": -0.78, "C2H2(g)": 0.56, "C2H4(g)": 0.085, "H2O(g)": 0.029, "CO(g)": 0.022, "CH4(g)": 0.0056}, "left_after_its_purge": {"Si*": 15, "O*": 2.9}, "change_in_solids": {}}]}, "simulated_window_up_to_400_°C": {"rev-vdW-DF2": "none", "r²SCAN+rVV10": "none", "optB88-vdW": "none", "RPBE": "none", "agreement": "No functional has one.", "rev-vdW-DF2, if every adsorbate crowds every other": "none"}}